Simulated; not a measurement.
{"formula": "VAgAu4", "space_group": "Pmmm", "property": "electric field gradients and quadrupole couplings", "method": {"name": "r²SCAN", "program": "dft", "known_error": "These runs use the DFT code's usual PAW data, as the ground state did."}, "notes": ["The gradients are for atoms at rest. Vzz is the tensor's principal value of largest size. A coupling is the size of eQVzz/h, for the isotope's tabulated quadrupole moment Q (Stone, IAEA, INDC(NDS)-0833, 2021). A site's number counts its element's sites in the structure's order.", "Spin–orbit coupling is left out, which can move the gradients at and beside Au. In our tests it moved some heavy elements' by next to nothing, and Bi's in Bi₂Se₃ by over half.", "The gradients are those of the magnetic state, whose order, uneven filling of the orbitals or slight distortion can give a site a gradient or an asymmetry that the structure's symmetry forbids. Where it makes a site's atoms differ, the largest is given. An NQR line leaves out the hyperfine field of that order, which would split it.", "The remaining notes are on the crystal's structure and ground state.", "r²SCAN can give a metal moments that are too large, or that the real one lacks, and can choose the wrong order."], "caution": "Some of these results are doubtful; see the notes after them.", "values": {"sites": {"V": {"Vzz_1e21_V_per_m2": -0.86, "asymmetry": 0.89, "isotope": "51V", "quadrupole_coupling_size_MHz": 1.09, "highest_NQR_line_MHz": 0.213}, "Ag": {"Vzz_1e21_V_per_m2": 1.25, "asymmetry": 0.91}, "Au1": {"Vzz_1e21_V_per_m2": 3.68, "asymmetry": 0.44, "Vzz_axis": "along b", "isotope": "197Au", "quadrupole_coupling_size_MHz": 48.7, "highest_NQR_line_MHz": 25.1}, "Au2": {"Vzz_1e21_V_per_m2": -8.78, "asymmetry": 0.24, "Vzz_axis": "along c (along its bonds to Ag and Au)", "isotope": "197Au", "quadrupole_coupling_size_MHz": 116, "highest_NQR_line_MHz": 58.6}}}, "structure": {"cell": {"a": 3.06, "b": 3.779, "c": 8.878}, "sites": [["V", "1a", 0, 0, 0], ["Ag", "1h", 0.5, 0.5, 0.5], ["Au", "2q", 0, 0, 0.3299], ["Au", "2t", 0.5, 0.5, 0.1581]], "relaxed_in": "r²SCAN", "starting_structure": "a calculated one from the Alexandria database"}, "ground_state": {"method": "r²SCAN", "program": "dft", "energy_above_hull_meV_per_atom": 30, "magnetic_order": "antiferromagnetic"}, "notes_on_the_results": {"notes": ["By Löwdin's projections in the DFT code, Au1's d orbitals hold 9.78 electrons, and dxy + dx²−y² − (dxz + dyz)/2 − dz² is −0.01, with z along the axis of Vzz; Au2's d orbitals hold 9.69 electrons, and dxy + dx²−y² − (dxz + dyz)/2 − dz² is 0.00, with z along the axis of Vzz. These counts move charge from anions to cations, so they compare only between sites with like neighbours, and to about 0.03 electron. A positive imbalance makes Vzz more positive, but uneven p orbitals, which aren't counted, often outweigh it.", "The gradient at Au1 and Au2 is less sure than the known error says. Those of linear gold(I) were 11 to 38% too small, and those of square-planar gold(III) up to 1.9 mm/s off, most of all where the measured one is near zero.", "At V and Ag, a coarser mesh of k-points may change the gradient by up to a quarter, or by 0.04 × 10²¹ V/m² where it is small.", "Where the asymmetry is near 1, Vzz's sign and axis say little."]}, "run_times": {"this_property": ["r²SCAN single point with electric field gradients (12 atoms, 960 k-points, spin-polarised): 63 s on 16 vCPUs (Intel Xeon).", "r²SCAN single point with electric field gradients on a coarser k-mesh as a check (12 atoms, 500 k-points, spin-polarised): 30 s on 16 vCPUs (Intel Xeon).", "r²SCAN single point (12 atoms, 500 k-points, spin-polarised): 38 s on 16 vCPUs (AMD EPYC).", "Together these used 35 vCPU-minutes."]}}